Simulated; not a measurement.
{"formula": "Sr4GeS5", "space_group": "I4", "property": "piezoelectric response", "method": {"name": "r²SCAN+rVV10, from the Berry phases and stresses of strained cells, the Born charges and the vibrations at Γ, at 0 K, with the response to a field in r²SCAN", "program": "dft", "known_error": "In our tests of r²SCAN on three crystals like wurtzite, d₃₃ was 2 to 20% from the measured one, and a soft crystal's coefficients, or those whose electrons' and atoms' parts largely cancel, can be much further off."}, "notes": ["The remaining notes are on the crystal's structure and ground state.", "The gap in r²SCAN+rVV10 is typically 20 to 30% too narrow, by our tests."], "structure": {"cell": {"a": 9.37, "c": 5.976}, "sites": [["Sr", "8c", 0.1006, 0.2996, 0], ["Ge", "2a", 0, 0, 0.4682], ["S", "2a", 0, 0, 0.0734], ["S", "8c", 0.0974, 0.2937, 0.4987]], "relaxed_in": "r²SCAN+rVV10", "starting_structure": "a calculated one from the Alexandria database"}, "values": {"largest_longitudinal_e_C_per_m2": null, "largest_longitudinal_d_pC_per_N": null, "largest_shear_d_pC_per_N": null, "size_of_hydrostatic_d_pC_per_N": null, "largest_longitudinal_g_mV_m_per_N": null, "largest_thickness_coupling_k2_percent": null, "largest_shear_thickness_coupling_k2_percent": null, "largest_clamped_film_e31f_C_per_m2": null, "largest_harvesting_figure_GPa": null, "e_C_per_m2": null, "d_pC_per_N": null}, "ground_state": {"method": "r²SCAN+rVV10", "program": "dft", "energy_above_hull_meV_per_atom": 69, "magnetic_order": "none"}, "notes_on_the_results": {"notes": ["No reliable coefficients were found. A vibration at Γ is imaginary, at 36i cm⁻¹, so in r²SCAN+rVV10 the crystal would distort, unless zero-point motion or heat holds it. The response to a strain is given only at a minimum. That vibration's kinetic energy is 66% Ge and 26% S."]}, "run_times": {"this_property": ["r²SCAN+rVV10 finite-difference Γ-point phonons with their ground state (10 atoms, 81 k-points): 62 s on 16 vCPUs (Intel Xeon).", "r²SCAN DFPT permittivity and Born charges with their ground state (10 atoms, 81 k-points, further k-points of its own for the field's response): 35 s on 16 vCPUs (AMD EPYC).", "Together these used 26 vCPU-minutes."]}}